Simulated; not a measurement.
{"formula": "Sc2Ni21B6", "space_group": "Fm-3m", "property": "magnetic ordering temperature, exchange couplings and magnons", "method": {"name": "r²SCAN linear response, with a classical Monte Carlo", "program": "The DFT code and UppASD 6.0.2"}, "notes": ["The spins are turned slightly, with all the electrons free to relax, and the energy is mapped on E = −Σ J e·e over pairs of unit vectors, so a positive J favours parallel spins.", "The Curie–Weiss temperature is much rougher than an ordering temperature, and can have the wrong sign where couplings compete.", "A coupling's neighbours are the number of such pairs that an atom of its first site has, on average.", "An element's sites are numbered as they come in the structure."], "caution": "Some of these results are doubtful; see the notes after them.", "values": {"curie_temperature_K": 33, "mean_field_temperature_K": 41, "curie_weiss_temperature_K": 41, "model_keeps_the_order": true, "magnon_bandwidth_meV": 33, "mean_spins_with_what_they_induce_μB": {"Ni1": 1.13}, "chief_couplings": [{"pair": "Ni1–Ni1", "distance_Å": 7.4, "neighbours": 12, "J_meV": 0.94}, {"pair": "Ni1–Ni1", "distance_Å": 10.46, "neighbours": 6, "J_meV": -0.57}, {"pair": "Ni1–Ni1", "distance_Å": 12.81, "neighbours": 24, "J_meV": 0.13}, {"pair": "Ni1–Ni1", "distance_Å": 16.54, "neighbours": 24, "J_meV": -0.04}]}, "structure": {"cell": {"a": 10.463}, "sites": [["Sc", "8c", 0.25, 0.25, 0.25], ["Ni", "4a", 0, 0, 0], ["Ni", "32f", 0.3854, 0.3854, 0.3854], ["Ni", "48h", 0, 0.1691, 0.1691], ["B", "24e", 0.2708, 0, 0]], "relaxed_in": "r²SCAN", "starting_structure": "a measured one from the Crystallography Open Database"}, "ground_state": {"method": "r²SCAN", "program": "dft", "energy_above_hull_meV_per_atom": 0, "magnetic_order": "ferromagnetic"}, "notes_on_the_results": {"notes": ["In this calculation it is a metal.", "All of one atom's couplings add up to: Ni1 +10.7 meV. The model fades them out between 12 and 24 Å, and each sum is of the faded ones, though the chief couplings are given whole.", "In the model this order is stable against every small turn, so no spiral, canting or other order lies lower.", "Moments this small change their size as they turn, which the model leaves out, so the temperatures may be wrong by a factor of two or more.", "The magnons are from linear spin-wave theory without anisotropy, and the stiffness D of ħω = Dq² is 204 meV Å². That is an exchange stiffness A of 0.32 pJ/m. But the long waves depend too much on distant couplings for that to be given as a value. The higher magnons would be broadened by the electrons' spin flips. The model holds these small moments at a fixed size, so its magnons may be far off.", "The response is on a k-mesh of 343 points, with a smearing of 0.1 eV.", "A metal's distant couplings converge slowly. In our test on 142 metals of up to 16 atoms, by the force theorem, a k-mesh 1.5 times as fine, with the couplings faded out by 36 Å, changed the mean-field temperature by a median 1%. It changed those stiffnesses and magnon speeds that we would give as values by a median 3%, and one in ten by over 14%, and it reversed the order's stability against small turns in 9 of the metals.", "The remaining notes are on the crystal's structure and ground state.", "DFT often gives a metal weak moments that the real one lacks, so this one's may not be real."]}, "run_times": {"this_property": ["r²SCAN single point (29 atoms, 4×4×4 k-mesh, spin-polarised, light settings): 25 s on 4 vCPUs (AMD EPYC).", "r²SCAN single point with exchange couplings (29 atoms, 7×7×7 k-mesh, spin-polarised): 14 min on 16 vCPUs (Intel Xeon).", "UppASD, classical Heisenberg Monte Carlo temperature scan with the model's ground state and spin waves (1 spin and 100 couplings per cell, supercells of some thousands of spins): 3.2 min on 2 vCPUs (AMD EPYC).", "Together these used 3.9 vCPU-hours."]}}